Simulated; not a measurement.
{"formula": "Ti2Co", "space_group": "Fd-3m", "property": "surface energy and work function", "of": {"face": "(1 1 0)", "terminations": ["Ti3Co2, with Ti2Co at 1.46 Å beneath it as cut", "Ti2Co, with Ti at 0.52 Å beneath it as cut"]}, "method": {"name": "r²SCAN on a slab", "program": "dft", "known_error": "In our r²SCAN tests on four faces of Fe and Ni, work functions were 0.25 to 1.0 eV too low, and Fe's mean surface energy matched measurement; other magnets' are untested."}, "notes": ["The slab was started in the crystal's magnetic order, and no other was tried at the face.", "The surface stress is rough: in our test on one face of a metal, it went from 0.8 to 1.9 N/m with the mesh and the thickness.", "The moments are sizes, for each element's outermost atoms, however deep those lie. Each is within a sphere whose radius is about 0.4 of its atom's shortest bond, so a change in that bond at the face changes the value by that alone.", "The cut breaks 29.4 Ti–Ti (2.89 to 2.97 Å), 22.6 Ti–Co (2.47 to 2.87 Å) and 6.8 Co–Co (2.85 Å) bonds per nm², for the two new faces together.", "The slab's two sides differ, so its energy and stress are their means, and any pair of numbers is in the order of the terminations.", "The slab is bare and stoichiometric. A learned potential (PET-OMat) chose its cut and starting positions, from which r²SCAN relaxed it, with its middle held. A reconstruction may have been missed, and no other thickness was tried.", "The remaining notes are on the crystal's structure and ground state.", "r²SCAN puts the magnetic metals Cr, Fe and Co too low in energy beside many of their compounds, so one that has been made can seem unstable, most of all where that element is among its competing phases."], "caution": "The crystal's structure or ground state is in some doubt; see the notes after the results.", "values": {"mean_surface_energy_J_per_m2": 2.26, "work_function_eV": [3.76, 3.86], "mean_tensile_surface_stress_averaged_over_directions_N_per_m": 1.9, "outer_atoms_move_out_from_slab_middle_A": [{"Ti": {"least": -0.08, "greatest": 0.03}, "Co": -0.21}, {"Ti": -0.16, "Co": -0.22}], "moment_within_spheres_of_topmost_atoms_μB": [{"Co": 1.05}, {"Co": 0.88}], "their_moment_within_spheres_in_the_crystal_μB": [{"Co": 0.83}, {"Co": 0.83}]}, "structure": {"origin_choice": 2, "cell": {"a": 11.191}, "sites": [["Ti", "16c", 0, 0, 0], ["Ti", "48f", 0.4381, 0.125, 0.125], ["Co", "32e", 0.215, 0.215, 0.215]], "relaxed_in": "r²SCAN", "starting_structure": "a calculated one from the Materials Project", "slab": {"atoms": 72, "thickness_A": 11.9, "surface_cell": {"a": 7.91, "b": 11.19, "gamma": 90.0}}}, "ground_state": {"method": "r²SCAN", "program": "dft", "energy_above_hull_meV_per_atom": 65, "magnetic_order": "antiferromagnetic"}, "notes_on_the_results": {"notes": ["The remaining notes are on the crystal's structure and ground state.", "Another structure of this formula, one built by analogy with a form of Ti₂Rh, in space group I4/mmm, lies 51 meV per atom below the crystal.", "DFT often gives a metal weak moments that the real one lacks, so this one's may not be real."]}, "run_times": {"this_property": ["The learned potential PET-OMat, first guess at the structure, which DFT may not use (24 atoms): 8 s on 4 vCPUs (AMD EPYC).", "The learned potential PET-OMat, screening and relaxations of candidate slabs, 3 runs (at most 96 atoms): from 97 s (1 face) to 2.9 min (5 faces) on 16 vCPUs, summing to 6.5 min.", "r²SCAN relaxation in a fixed cell, with its SCF unconverged, 6 runs (spin-polarised, cell with vacuum): from 9.4 min (48 atoms, 25 k-points) to 7.4 h (96 atoms, 15 k-points) on 16 vCPUs (AMD EPYC), summing to 23 h.", "r²SCAN relaxation in a fixed cell (48 atoms, 25 k-points, spin-polarised, cell with vacuum, 6 steps): 47 min on 32 vCPUs (AMD EPYC).", "r²SCAN relaxation in a fixed cell, 2 runs (spin-polarised, cell with vacuum, 7 steps): 28 min (48 atoms, 25 k-points) and 2.7 h (72 atoms, 20 k-points) on 16 vCPUs (AMD EPYC).", "r²SCAN single point, 6 runs (spin-polarised): from 11 min (24 atoms, 539 k-points) to 2.1 h (72 atoms, 35 k-points, cell with vacuum) on 16 vCPUs, summing to 4.2 h.", "r²SCAN relaxation in a fixed cell, out of memory, 3 runs (spin-polarised, cell with vacuum): from 4 s (96 atoms, 15 k-points) to 4 s (72 atoms, 20 k-points) on 32 vCPUs (AMD EPYC), summing to 12 s.", "r²SCAN relaxation in a fixed cell, unfinished (96 atoms, 15 k-points, spin-polarised, cell with vacuum): 5.0 h on 16 vCPUs (AMD EPYC).", "Together these used 593 vCPU-hours.", "These runs were for 6 cuts of its faces together."]}}